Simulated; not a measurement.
{"title": "The residual resistivity of NiAl (CsCl type) with C between the sites (begun at the place that a DFT search chose), 2.8 for each 100 of all its sites", "composition, at.%": {"Ni": 48.6, "Al": 48.6, "C": 2.8}, "the perfect crystal": "NiAl (CsCl type), Pm-3m (221)", "series": ["The residual resistivity of NiAl (CsCl type) with C between the sites (begun at the place that a DFT search chose)", "The residual resistivity of NiAl (CsCl type) with defects, about 3 for each 100 of all the crystal's sites", "The residual resistivity of conductors with C between the sites, about 3 for each 100 of all the crystal's sites"], "method": "The Kubo–Greenwood formula, summed by our own script on the levels and velocities of plane-wave PAW DFT in VASP 6.6.1, in r²SCAN, PBEsol and LDA, all on structures that PBEsol relaxed at 520 eV on 2×2×2 k-points. Each method has one self-consistent run on each cell, on 8 other inequivalent k-points, at 400 eV, with a Gaussian smearing of 0.1 eV and the PBE PAW datasets C, Al and Ni. These cells have no spin, since PBEsol, begun with parallel moments, had kept none over 0.15 μB by the end of its relaxation, though its iterations can lose weak ones. A periodic cell conducts perfectly by itself, so each one's conductivity, as a mean over directions, was summed with an added scattering rate η of 0.1 to 0.5 eV (a Lorentzian's half width), and fitted to 1/(ρ + aη) + cη. The result is the cells' mean ρ, and the extrapolation is our own. The atoms are at rest, so it leaves out phonons, as well as grain boundaries, surfaces, spin–orbit coupling and localisation beyond the cell.", "structures found by": "Three supercells of different shapes each had 106 Ni and 106 Al sites. In each, 6 C atoms were put at random, but at least 2.45 Å apart, on images of one place. That place is the lowest that our other runs' first search by DFT found for a lone one, as the learned potential PET-MAD then relaxed it. The potential's own search chose another. Each cell was shaken and relaxed on PET-MAD, and PBEsol then relaxed its atoms and its cell. The disorder is frozen in, and wasn't annealed. We didn't calculate whether the crystal would hold so much, or would hold it in this form, so a real film may instead have other defects, clusters or a second phase.", "our tests": "We compared about 680 of our results with about 3 defects for each 100 sites, in PBEsol, with the dilute limit by another method and program, which they needn't match exactly. In hosts with ample carriers, about 530 defects with no spin gave a median of 0.99 times that limit, with four fifths between 0.78 and 1.22 times, and all between 0.3 and 2.5. Another 70 weak scatterers, whose limit is under 5 µΩ·cm, gave 0.8 to 2.3 times, and 34 that were run with spin 0.2 to 1.9. In semimetals and other hosts with few carriers, 46 gave 0.1 to 3.3 times. That leaves out the cases that we call unresolved and ten whose guests lay in another place, and no larger amount was compared. The functionals share these errors, so their spread is no bound on them.", "lab check": "This method narrowly passed its lab check on crystals. r²SCAN (or PBEsol, for three with moments) was off by a factor of 1.32 on average, where our limit for passing is 1.35, against the measured residual resistivities of 21 crystals with 2 to 26% of vacancies or solutes. It gave 0.6 to 1.3 times the measured value, but 3.5 times for one nitride whose perfect crystal is unstable. It put in the right order all ten pairs that differ only in amount, and whose measured values differ by over 20%. None had interstitials or exchanged atoms, and none was of NiAl, TiN, Ru, Mo, Rh or Ir.", "results": {"r²SCAN": {"the residual resistivity, in µΩ·cm": 28.6, "the same from each cell alone, µΩ·cm": [28.7, 24.6, 32.3], "the same from η of 0.2 to 0.6 eV, µΩ·cm": 30.3, "the same for the perfect crystal, which should give zero, µΩ·cm": 0.3, "states at the Fermi level, per eV and atom": 0.35, "the perfect crystal's states there": 0.38}, "PBEsol": {"the residual resistivity, in µΩ·cm": 28.5, "the same from each cell alone, µΩ·cm": [28.9, 24.6, 31.9], "the same from η of 0.2 to 0.6 eV, µΩ·cm": 30.2, "the same for the perfect crystal, which should give zero, µΩ·cm": 0.3, "states at the Fermi level, per eV and atom": 0.36, "the perfect crystal's states there": 0.39}, "LDA": {"the residual resistivity, in µΩ·cm": 28.2, "the same from each cell alone, µΩ·cm": [28.8, 24.5, 31.4], "the same from η of 0.2 to 0.6 eV, µΩ·cm": 29.9, "the same for the perfect crystal, which should give zero, µΩ·cm": 0.3, "states at the Fermi level, per eV and atom": 0.36, "the perfect crystal's states there": 0.39}}, "the methods' range, as % of their mean": 1, "the resistivity over the number of defects for each 100 of all the sites, µΩ·cm": {"r²SCAN": 10, "PBEsol": 10, "LDA": 10}, "each element's rough share of the states at the Fermi level within the atoms' spheres, in r²SCAN, %": {"Ni": 90, "Al": 9, "C": 2}, "cells with as many guests that began elsewhere (each has its own random arrangements)": {"begun at the place that a learned potential chose": {"r²SCAN": {"their mean energy over these cells', eV for each guest": -0.02, "the residual resistivity, in µΩ·cm": 39.1}, "PBEsol": {"their mean energy over these cells', eV for each guest": 0.0, "the residual resistivity, in µΩ·cm": 37.9}, "LDA": {"their mean energy over these cells', eV for each guest": 0.0, "the residual resistivity, in µΩ·cm": 37.5}}}, "the relaxed cells, in PBEsol": {"density, g/cm³": 5.97, "the perfect crystal's density, g/cm³": 6.09, "swelling over the perfect crystal with as many sites, % by volume (unsure by 0.5 points or more)": 2.8, "a guest's mean number of host atoms within 1.25 times its distance from the second nearest": {"Al": 2.4, "Ni": 3.7}, "the largest principal strain of any cell against the perfect crystal, at equal volumes, % (unsure by up to 2 points)": 1.7, "rms move of the atoms from their sites, Å": 0.14, "shortest and typical distance from an atom of the first element to the nearest of the second, Å": {"C–C": [2.71, 4.27], "C–Al": [1.87, 1.89], "C–Ni": [1.82, 1.93], "Al–Al": [2.54, 2.81], "Al–Ni": [2.29, 2.45], "Ni–Ni": [2.52, 2.79]}}, "the first cell": {"vectors, Å": [[-0.001, -11.526, 5.745], [2.903, -5.753, -11.472], [14.54, 2.882, 2.872]], "atoms, Å": [["C", 13.09, -2.85, 4.32], ["C", 2.92, -10.07, -1.46], ["C", 7.66, -10.11, 5.62], ["C", 4.4, -15.83, -5.56], ["C", 11.43, -10.07, 4.37], ["C", 5.72, -4.31, -7.51], ["Al", 4.34, -10.08, -7.17], ["Al", 4.45, -15.83, -3.66], ["Al", 4.35, -12.95, -4.23], ["Al", 4.34, -12.97, -1.47], ["Al", 4.42, -10.1, -4.31], ["Al", 4.8, -10.08, -1.46], ["Al", 4.45, -10.07, 1.37], ["Al", 4.37, -10.07, 4.26], ["Al", 4.32, -7.21, -7.1], ["Al", 4.39, -7.2, -4.29], ["Al", 4.4, -7.17, -1.48], ["Al", 4.32, -7.14, 1.34], ["Al", 4.36, -7.24, 4.3], ["Al", 3.9, -4.35, -6.93], ["Al", 4.31, -4.35, -4.28], ["Al", 4.32, -4.32, -1.44], ["Al", 4.32, -4.31, 1.41], ["Al", 7.24, -10.11, -7.16], ["Al", 4.36, -13.04, 1.34], ["Al", 4.38, -1.4, -1.41], ["Al", 4.43, -1.43, 1.41], ["Al", 7.39, -15.85, -4.25], ["Al", 7.37, -12.99, -4.37], ["Al", 7.39, -12.94, -1.4], ["Al", 7.3, -10.1, -4.33], ["Al", 7.38, -10.06, -1.47], ["Al", 7.24, -10.08, 1.27], ["Al", 7.01, -10.08, 3.83], ["Al", 7.36, -7.28, -7.1], ["Al", 7.29, -7.15, -4.34], ["Al", 7.31, -7.13, -1.48], ["Al", 7.28, -7.09, 1.37], ["Al", 7.24, -7.15, 4.23], ["Al", 10.15, -12.88, -4.24], ["Al", 7.62, -4.33, -7.15], ["Al", 7.29, -4.33, -4.33], ["Al", 7.28, -4.31, -1.46], ["Al", 7.28, -4.32, 1.43], ["Al", 7.29, -4.34, 4.29], ["Al", 7.24, -13.09, 1.37], ["Al", 7.24, -1.5, -1.49], ["Al", 7.26, -1.55, 1.51], ["Al", 10.23, -7.27, -7.12], ["Al", 10.19, -4.34, -9.71], ["Al", 10.22, -12.91, -1.38], ["Al", 10.18, -10.08, -4.3], ["Al", 10.18, -10.07, -1.44], ["Al", 10.12, -10.08, 1.42], ["Al", 9.53, -10.11, 4.35], ["Al", 10.22, -7.23, -4.29], ["Al", 10.18, -7.19, -1.46], ["Al", 10.16, -7.22, 1.4], ["Al", 10.08, -7.23, 4.3], ["Al", 13.05, -12.95, -4.24], ["Al", 10.29, -4.33, -7.07], ["Al", 10.23, -4.31, -4.27], ["Al", 10.19, -4.29, -1.44], ["Al", 10.22, -4.31, 1.45], ["Al", 10.2, -4.38, 4.33], ["Al", 10.22, -1.4, -4.28], ["Al", 10.11, -1.45, -1.43], ["Al", 10.21, -1.46, 1.49], ["Al", 13.12, -7.18, -7.13], ["Al", 10.06, 1.47, 1.49], ["Al", 13.09, -12.93, -1.4], ["Al", 13.12, -10.1, -4.3], ["Al", 13.08, -10.1, -1.47], ["Al", 13.06, -10.09, 1.46], ["Al", 13.34, -10.12, 4.37], ["Al", 13.11, -7.23, -4.3], ["Al", 13.04, -7.23, -1.46], ["Al", 12.95, -7.26, 1.44], ["Al", 13.05, -7.32, 4.34], ["Al", 13.1, -7.25, 7.18], ["Al", 13.08, -4.28, -7.13], ["Al", 13.06, -4.28, -4.25], ["Al", 13.03, -4.29, -1.42], ["Al", 13.03, -4.34, 1.45], ["Al", 13.02, -4.71, 4.34], ["Al", 16.03, -10.15, -4.27], ["Al", 13.06, -1.38, -4.24], ["Al", 13.09, -1.4, -1.38], ["Al", 13.08, -1.33, 1.44], ["Al", 13.09, -0.98, 4.29], ["Al", 13.14, 1.5, 1.46], ["Al", 15.98, -4.17, -7.18], ["Al", 15.97, -12.95, -1.39], ["Al", 15.99, -10.07, -1.43], ["Al", 15.89, -10.04, 1.44], ["Al", 1.5, -12.9, 1.45], ["Al", 16.0, -7.16, -4.27], ["Al", 15.93, -7.21, -1.44], ["Al", 15.59, -7.21, 1.37], ["Al", 1.46, -10.07, 1.35], ["Al", 1.57, -10.07, 4.01], ["Al", 15.92, -4.34, -4.23], ["Al", 15.92, -4.38, -1.35], ["Al", 1.36, -7.21, -1.41], ["Al", 1.43, -7.24, 1.39], ["Al", 4.36, -12.96, -7.21], ["Al", 15.84, -1.44, -4.25], ["Al", 1.44, -4.33, -4.26], ["Al", 1.45, -4.32, -1.4], ["Al", 1.45, -4.27, 1.44], ["Al", 1.55, -1.38, -1.45], ["Al", 4.38, -7.16, -9.95], ["Ni", 14.48, -2.88, 5.7], ["Ni", 3.03, -17.21, -5.7], ["Ni", 2.99, -14.48, -5.69], ["Ni", 2.73, -14.37, -2.77], ["Ni", 2.92, -11.51, -5.72], ["Ni", 2.88, -11.46, -2.83], ["Ni", 2.93, -11.46, -0.08], ["Ni", 3.02, -11.52, 2.75], ["Ni", 2.91, -8.53, -8.54], ["Ni", 2.9, -8.66, -5.67], ["Ni", 2.92, -8.7, -2.83], ["Ni", 2.92, -8.67, -0.09], ["Ni", 2.99, -8.62, 2.75], ["Ni", 2.74, -5.78, -8.49], ["Ni", 2.78, -5.89, -5.62], ["Ni", 2.87, -5.81, -2.86], ["Ni", 2.85, -5.77, -0.03], ["Ni", 2.87, -5.74, 2.85], ["Ni", 2.77, -2.77, -5.72], ["Ni", 2.91, -2.86, -2.88], ["Ni", 2.92, -2.83, 0.0], ["Ni", 2.9, 0.09, 0.1], ["Ni", 5.77, -14.45, -5.66], ["Ni", 6.01, -14.21, -2.81], ["Ni", 5.81, -11.58, -5.75], ["Ni", 5.96, -11.59, -2.9], ["Ni", 5.88, -11.64, -0.03], ["Ni", 5.76, -11.7, 2.74], ["Ni", 5.83, -8.62, -8.56], ["Ni", 5.83, -8.64, -5.73], ["Ni", 5.93, -8.59, -2.92], ["Ni", 5.9, -8.51, -0.03], ["Ni", 5.77, -8.47, 2.72], ["Ni", 6.01, -8.75, 5.72], ["Ni", 5.98, -5.96, -8.5], ["Ni", 5.82, -5.66, -5.87], ["Ni", 5.83, -5.71, -2.9], ["Ni", 5.81, -5.71, -0.02], ["Ni", 5.78, -5.72, 2.84], ["Ni", 5.81, -3.0, -5.91], ["Ni", 5.77, -2.93, -2.89], ["Ni", 5.8, -2.92, 0.0], ["Ni", 5.8, -2.95, 2.88], ["Ni", 6.0, 0.09, -0.02], ["Ni", 8.82, -14.32, -2.8], ["Ni", 8.74, -11.51, -5.78], ["Ni", 8.75, -11.51, -2.85], ["Ni", 8.74, -11.54, 0.01], ["Ni", 8.6, -11.6, 2.7], ["Ni", 8.75, -8.67, -5.71], ["Ni", 8.74, -8.62, -2.88], ["Ni", 8.73, -8.6, -0.04], ["Ni", 8.62, -8.59, 2.7], ["Ni", 8.62, -8.43, 5.83], ["Ni", 8.82, -5.88, -8.53], ["Ni", 8.84, -5.8, -5.7], ["Ni", 8.76, -5.73, -2.9], ["Ni", 8.78, -5.69, -0.02], ["Ni", 8.76, -5.74, 2.83], ["Ni", 8.84, -2.86, -5.71], ["Ni", 8.74, -2.89, -2.92], ["Ni", 8.73, -2.88, 0.02], ["Ni", 8.79, -2.92, 2.92], ["Ni", 8.63, -0.25, 0.12], ["Ni", 11.62, -14.33, -2.76], ["Ni", 11.62, -11.53, -5.72], ["Ni", 11.61, -11.49, -2.85], ["Ni", 11.64, -11.48, 0.03], ["Ni", 11.57, -11.45, 2.99], ["Ni", 11.68, -8.7, -5.73], ["Ni", 11.63, -8.67, -2.88], ["Ni", 11.6, -8.68, -0.02], ["Ni", 11.55, -8.72, 2.94], ["Ni", 11.52, -8.7, 5.76], ["Ni", 11.65, -5.83, -8.51], ["Ni", 11.67, -5.78, -5.69], ["Ni", 11.63, -5.77, -2.87], ["Ni", 11.61, -5.77, -0.01], ["Ni", 11.56, -5.88, 2.87], ["Ni", 11.58, -5.9, 5.8], ["Ni", 11.67, -2.82, -5.7], ["Ni", 11.64, -2.82, -2.83], ["Ni", 11.64, -2.84, 0.03], ["Ni", 11.7, -2.86, 2.94], ["Ni", 11.53, 0.09, 0.01], ["Ni", 11.57, 0.14, 2.83], ["Ni", 14.49, -14.38, -2.87], ["Ni", 14.56, -11.56, -2.86], ["Ni", 14.51, -11.51, 0.01], ["Ni", 14.58, -11.51, 2.92], ["Ni", 14.63, -8.64, -5.74], ["Ni", 14.56, -8.66, -2.9], ["Ni", 14.42, -8.68, -0.06], ["Ni", 14.48, -8.65, 2.9], ["Ni", 14.61, -8.62, 5.73], ["Ni", 14.49, -5.66, -5.67], ["Ni", 14.48, -5.76, -2.83], ["Ni", 14.38, -5.75, -0.02], ["Ni", 14.43, -5.84, 2.86], ["Ni", 14.56, -5.84, 5.71], ["Ni", 14.49, -2.86, -5.7], ["Ni", 14.5, -2.88, -2.78], ["Ni", 14.48, -2.86, 0.06], ["Ni", 14.45, -2.86, 2.92], ["Ni", 14.64, 0.03, 0.07], ["Ni", 14.64, 0.15, 2.85]]}, "run_times": ["relaxations with the learned potential PET-MAD, and not DFT, 5 runs (55 to 218 atoms): 26 to 93 s each on 4 vCPUs (AMD EPYC, Intel Xeon).", "PBEsol test for moments, in VASP, 4 runs (212 to 218 atoms): 1,440 to 2,222 s each on 32 vCPUs (AMD EPYC, Intel Xeon).", "PBEsol relaxation, in VASP, 6 runs (212 to 218 atoms): 910 to 6,664 s each on 32 vCPUs (AMD EPYC).", "r²SCAN single point with optical matrix elements, in VASP, 6 runs (212 to 218 atoms): 2,577 to 6,182 s each on 32 vCPUs (AMD EPYC, Intel Xeon).", "PBEsol single point with optical matrix elements, in VASP, 6 runs (212 to 218 atoms): 1,290 to 2,478 s each on 32 vCPUs (AMD EPYC).", "LDA single point with optical matrix elements, in VASP, 6 runs (212 to 218 atoms): 933 to 2,278 s each on 32 vCPUs (AMD EPYC, Intel Xeon)."]}